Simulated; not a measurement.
{"compound": "Ti(C5Me5)2(NH2)", "formula": "C20H32NTi", "g_per_mol": 334.3, "ligands_with_charges_guessed_from_their_bond_lengths": {"C5Me5": "Cc1c(C)c(C)[c-](C)c1C, bound by 5 C", "NH2": "[NH2-], bound by 1 N"}, "crystal": "The start is a measured structure (at 183 K, Brady et al., 1995, doi:10.1107/S0108270194005792; COD 2003366). As it's used here, it's in P2_1/c and is made of molecules, with 4 C20H32NTi in a primitive cell.", "method": "Plane-wave PAW DFT in VASP 6.6.1, at 520 eV, without spin–orbit coupling. rev-vdW-DF2 relaxed the crystal, with its cell and in its starting symmetry unless a mode at Γ proved clearly unstable, and the free molecule. r²SCAN-D4, r²SCAN+rVV10 and, in all but the dearest crystals, PBE0-D4 are single points on those structures. The compound is taken to stay this crystal and to evaporate whole: melting, other crystal forms, the loss of a ligand and decomposition weren't calculated, so a value doesn't show that it can be sublimed. Each molecule is in a cube that keeps it over 9 Å from its images, with a dipole correction. The crystal's k-mesh is 2×2×1 for its energies, in a primitive cell of 9.5×13.5×14.7 Å, and repeats over at least 10.5 Å for its relaxation. PBE0's exact exchange is cut off at 7 Å in both phases. No larger or smaller molecule was tried in the vapour. Its vibrations weren't calculated, so it has no vapour pressure, and the crystal's stability is untested.", "known_errors": ["In a check against measurements, rev-vdW-DF2 met our marks for enthalpies and temperatures, but missed our mark for changes between like compounds. They're mostly halides, carbonyls, cyclopentadienyls and β-diketonates, with no amide or alkoxide. Some vibrations, single points and gases' shapes were redone after its first scores.", "On 69 measured crystals the enthalpy's mean error was 13% in rev-vdW-DF2, 13% in r²SCAN-D4, 19% in r²SCAN+rVV10 and 11% in PBE0-D4, with biases of +8%, +3%, +17% and +3%. Part of that is the measurements', as two of one compound differ by 13% on average, in the 39 that have several. In rev-vdW-DF2 the change between 92 like pairs was off by 14 kJ/mol (81% of its mean size), with the right sign in 40 of the 53 changes of 10 kJ/mol or more.", "On 29, the kelvins at which a measured pressure is reached were off by 8%, 12%, 8% and 12%, in that order of methods, and the pressures by a mean 1.0, 1.6, 1.0 and 1.7 powers of ten. For the 16 metal-organics, hypothetical packings included, log10 of the calculated pressure over the measured one averaged +1.2, +1.9, +0.1 and +2.4, and 9 M(acac)3's entropies of sublimation were 12 to 20% too high, which r²SCAN+rVV10's high enthalpies offset.", "Hypothetical packings were off by 24% in 25 enthalpies and 15% in 6 temperatures, in rev-vdW-DF2. The worst temperature, ZrBr4's, was off by -44%.", "A second DFT program, our DFT code, repeated 44 early crystals' static energies on the same structures. It differed by a mean 1.5% in r²SCAN+rVV10, but was always lower in rev-vdW-DF2: by 4 to 7% for compounds with carbon, and by up to 18% for halides.", "In small crystals, 680 eV (six tested) or finer grids (five) moved the static energies by 0.6% at most. Another 3 Å on the least vacuum and the mesh's least repeat (eleven) moved them by up to 0.3%, or 2% in SbI3. A larger cell for the vibrations moved six crystals' entropies by up to 1.6%, and their lowest optical modes by up to 7%, but in 39 whose first cell had forces of over 0.04 eV/Å it moved the entropy by up to 6%, and in 17 of those a low mode by 10 to 58%. ", "For a random 30 early molecules of over 35 atoms, a longer search of the gas's shapes, from another seed, gained at most 0.6 kJ/mol (0.3% of the static energy). "], "spin": {"net_unpaired_electrons": "1", "about": "The lowest that was found in r²SCAN, for the molecule in its starting shape. It's held in both phases, with the crystal's molecules parallel.", "others_in_kJ_per_mol_above_it": {"3": 338}}, "sublimation": [{"change": "Ti(C5Me5)2(NH2), crystal → Ti(C5Me5)2(NH2), gas", "static_energy_kJ_per_mol": {"rev-vdW-DF2": 118.6, "r²SCAN-D4": 103.8, "r²SCAN+rVV10": 123.6, "PBE0-D4": 96.9, "range": "26.7 kJ/mol, 24% of their mean size"}, "enthalpy_at_298_K_kJ_per_mol_guessed_as_2RT_less": {"rev-vdW-DF2": 113.6, "r²SCAN-D4": 98.9, "r²SCAN+rVV10": 118.6, "PBE0-D4": 91.9, "range": "26.7 kJ/mol, 25% of their mean size"}}], "parts_of_the_first_static_energy_kJ_per_mol": {"parting_the_rigid_molecules_in_rev-vdW-DF2": 122.5, "their_relaxing_in_the_gas_in_rev-vdW-DF2": -3.9, "the_D4_term_of_r²SCAN-D4": 71.4, "the_D4_term_of_PBE0-D4": 112.0}, "in_rev-vdW-DF2": {"mean_bonds_Å": {"measured": {"Ti–N": 1.944, "Ti–C": 2.395}, "relaxed_crystal": {"Ti–N": 1.961, "Ti–C": 2.39}, "gas": {"Ti–N": 1.955, "Ti–C": 2.39}}, "crystal": {"density_g_per_cm3": 1.198, "short_contacts_between_molecules_Å": {"C···H": 2.68, "H···H": 2.24, "N···H": 2.84}, "space_group": "P2_1/c", "hall_symbol": "-P 2ybc", "cell_Å_and_degrees": [9.492, 13.534, 15.847, 90.0, 114.395, 90.0], "fractional_sites": "Ti 0.7107 0.2723 0.6003; N 0.6080 0.3258 0.4745; C 0.6761 0.4692 0.7300; C 0.7581 0.5200 0.5587; C 0.9012 0.3019 0.8457; C 0.0133 0.3639 0.5592; C 0.1026 0.2299 0.7333; C 0.8391 0.0321 0.5905; C 0.7978 0.0782 0.7727; C 0.5395 0.1050 0.4208; C 0.4884 0.2097 0.7195; C 0.3231 0.2190 0.5056; C 0.7821 0.4117 0.6997; C 0.8198 0.4345 0.6233; C 0.8815 0.3331 0.7508; C 0.9361 0.3669 0.6245; C 0.9742 0.3041 0.7032; C 0.7155 0.0970 0.5964; C 0.7006 0.1221 0.6800; C 0.5768 0.1276 0.5203; C 0.5582 0.1743 0.6557; C 0.4809 0.1760 0.5570; H 0.5175 0.2935 0.4213; H 0.6313 0.3910 0.4505; H 0.6058 0.4209 0.7533; H 0.7422 0.5186 0.7890; H 0.5963 0.5159 0.6736; H 0.8292 0.5866 0.5872; H 0.7624 0.5068 0.4911; H 0.6381 0.5392 0.5458; H 0.9546 0.3627 0.8954; H 0.9776 0.2374 0.8708; H 0.7913 0.2842 0.8502; H 0.1299 0.3976 0.5909; H 0.0282 0.2875 0.5402; H 0.9470 0.4044 0.4946; H 0.2163 0.2666 0.7683; H 0.0930 0.1751 0.7820; H 0.1059 0.1893 0.6738; H 0.8110 0.9532 0.5935; H 0.8522 0.0435 0.5252; H 0.9524 0.0449 0.6484; H 0.7635 0.0000 0.7732; H 0.9221 0.0770 0.7883; H 0.7822 0.1158 0.8298; H 0.5133 0.0257 0.4063; H 0.4374 0.1462 0.3731; H 0.6370 0.1233 0.4030; H 0.3970 0.1588 0.7188; H 0.5745 0.2150 0.7917; H 0.4339 0.2831 0.6988; H 0.2341 0.1721 0.5138; H 0.3141 0.2930 0.5319; H 0.2920 0.2259 0.4308"}, "gas": {"Ti(C5Me5)2(NH2)": {"search": "The learned potential OrbMol-v2 relaxed 32 shaken starts, with any groups turned, and no other isomer tried. DFT relaxed the shape that it has in the crystal's start, and the potential's lowest. They ended within 0.3 kJ/mol. One ring was then turned halfway to its next atom and it was relaxed again, which gained under 0.3 kJ/mol, if anything.", "ligand_atoms_at_bonding_distance": "Ti has 10 C and 1 N", "dipole_D_in_r²SCAN": 0.45, "structure_Å": "Ti -0.393 0.083 -0.129; N -2.215 0.465 -0.727; C 1.013 -1.890 -2.616; C -2.059 -2.305 -2.046; C 2.531 -1.993 0.145; C -2.493 -2.332 1.148; C 0.339 -2.085 2.503; C -0.056 1.689 2.930; C 2.673 0.901 1.562; C -1.843 3.124 0.765; C 2.435 1.503 -1.593; C -0.333 2.924 -2.075; C 0.368 -1.853 -1.263; C -1.020 -2.060 -0.997; C 1.049 -1.837 -0.006; C -1.206 -2.100 0.417; C 0.072 -1.949 1.034; C 0.226 1.729 1.458; C 1.438 1.316 0.822; C -0.569 2.394 0.475; C 1.353 1.651 -0.567; C 0.114 2.329 -0.775; H -2.636 1.388 -0.830; H -2.920 -0.222 -0.993; H 1.972 -1.351 -2.626; H 1.220 -2.930 -2.934; H 0.369 -1.437 -3.385; H -1.964 -3.329 -2.449; H -3.082 -2.219 -1.648; H -1.965 -1.606 -2.891; H 2.816 -3.031 -0.106; H 2.871 -1.805 1.171; H 3.102 -1.337 -0.529; H -2.617 -3.400 1.403; H -2.530 -1.762 2.089; H -3.367 -2.033 0.552; H 0.378 -3.149 2.803; H 1.298 -1.633 2.793; H -0.449 -1.607 3.107; H 0.294 2.612 3.431; H -1.134 1.598 3.134; H 0.448 0.844 3.420; H 3.117 1.786 2.054; H 2.471 0.168 2.358; H 3.440 0.482 0.900; H -1.630 4.083 1.270; H -2.401 3.369 -0.151; H -2.510 2.544 1.422; H 3.022 2.435 -1.687; H 3.143 0.702 -1.335; H 2.026 1.276 -2.590; H 0.111 3.926 -2.226; H -0.031 2.299 -2.929; H -1.425 3.038 -2.124"}}}, "run_times": ["r²SCAN single point on a molecule, to choose its spin, in VASP, 2 runs (54 atoms): 212 to 477 s each on 16 vCPUs (AMD EPYC, Intel Xeon).", "rev-vdW-DF2 relaxation of a crystal and its cell in VASP (216 atoms): 3,341 s on 32 vCPUs (AMD EPYC).", "single points on a crystal, up to r²SCAN+rVV10, in VASP (216 atoms): 1,298 s on 32 vCPUs (AMD EPYC).", "single points on a crystal, up to PBE0, in VASP (216 atoms): 8,334 s on 32 vCPUs (Intel Xeon).", "rev-vdW-DF2 single point on a molecule in its crystal's shape, in VASP (54 atoms): 208 s on 16 vCPUs (AMD EPYC).", "a search of a molecule's shapes, with the learned potential OrbMol-v2 (54 atoms): 305 s on 8 vCPUs (AMD EPYC).", "rev-vdW-DF2 relaxation of a molecule in VASP, 3 runs (54 atoms): 1,349 to 2,658 s each on 16 vCPUs (AMD EPYC).", "single points on a molecule, up to r²SCAN+rVV10, in VASP (54 atoms): 1,044 s on 16 vCPUs (AMD EPYC).", "single points on a molecule, up to PBE0, in VASP (54 atoms): 934 s on 16 vCPUs (AMD EPYC)."]}